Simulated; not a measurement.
{"series": "Capture at the levels of In_Ga–P_N in wurtzite GaN", "what_changes": "the charge", "about": "These values are gathered from the members' own records, and the series may have further members that aren't given here. A pair of members is compared in the methods that have both. The methods disagree on it if two put it in opposite orders, each by more than any stated margin, and it's otherwise too close to tell if one is within that margin. Signs are counted likewise. A percentage is null where the mean size is within the margin. Agreement between methods doesn't show that they're right.", "quantities": [{"quantity": "the level above the valence band, in eV", "methods_and_checks": ["DFT, in supercells of 120 to 224 sites, with the screened hybrid HSE06, r²SCAN with 1/ε∞ of exact exchange (DD-r²SCAN), the middle-range hybrid HISS and plain r²SCAN. Each has its own band edges and its own curves, along the line between the two charges' minima. A small v is a vacancy. HSE06's levels passed their lab check, missing 55 measured ones, mostly in Si, Ge and GaN, by 0.13 eV on average (10% of the gap), while HISS's and r²SCAN's failed it. HSE06's differences within a host missed by 0.14 eV, nearly their own mean size, its only three in oxides were about 0.4 eV too shallow, and no gate oxide or silicon nitride was checked."], "members": [{"member": "(+2/+1)", "note": "Its own record has further notes. It's outside the gap in r²SCAN.", "HSE06": 0.14, "DD-r²SCAN": 0.21, "HISS": 0.47, "r²SCAN": -0.67}, {"member": "(+1/0)", "note": "Its own record has further notes. It's outside the gap in r²SCAN.", "HSE06": 0.26, "DD-r²SCAN": 0.47, "HISS": 0.48, "r²SCAN": -0.06}], "agreement": {"margin": 0.03, "all methods": {"on_each_member's_sign": {"agree": 0}, "on_each_pair's_order": {"agree": 0, "disagree": 0}}, "DD-r²SCAN against HSE06": {"on_each_member's_sign": {"disagree": 0}, "on_each_pair's_order": {"disagree": 0}, "mean_difference": 0.14, "mean_absolute_difference_as_percent_of_the_mean_size": 70.0, "mean_absolute_difference_in_changes_between_members_as_percent_of_their_mean_size": 116.7}, "HISS against HSE06": {"on_each_member's_sign": {"disagree": 0}, "on_each_pair's_order": {"agree": 0, "disagree": 0}, "mean_difference": 0.275, "mean_absolute_difference_as_percent_of_the_mean_size": 137.5, "mean_absolute_difference_in_changes_between_members_as_percent_of_their_mean_size": 91.7}, "r²SCAN against HSE06": {"on_each_member's_sign": {"agree": 0}, "on_each_pair's_order": {"disagree": 0}, "mean_difference": -0.565, "mean_absolute_difference_as_percent_of_the_mean_size": 282.5, "mean_absolute_difference_in_changes_between_members_as_percent_of_their_mean_size": 408.3}}}, {"quantity": "the mean of the two charges' relaxation energies, in eV", "methods_and_checks": ["DFT, in supercells of 120 to 224 sites, with the screened hybrid HSE06, r²SCAN with 1/ε∞ of exact exchange (DD-r²SCAN), the middle-range hybrid HISS and plain r²SCAN. Each has its own band edges and its own curves, along the line between the two charges' minima. A small v is a vacancy. These missed their lab check: 20 in HSE06, mostly in GaN, were too large by 0.17 eV on average (53% of their mean), as an offset and not a factor, though changes within a host were good to 28%."], "members": [{"member": "(+2/+1)", "note": "Its own record has further notes. HSE06's, DD-r²SCAN's and r²SCAN's rest on an extended curve.", "HSE06": 1.64, "DD-r²SCAN": 1.68, "HISS": 1.95}, {"member": "(+1/0)", "note": "Its own record has further notes. r²SCAN's rests on an extended curve.", "HSE06": 0.4, "DD-r²SCAN": 0.42, "HISS": 0.5, "r²SCAN": 0.26}]}, {"quantity": "the classical barrier to capturing a hole, in eV, where the level is in the gap and the curves give one under 2.5", "methods_and_checks": ["DFT, in supercells of 120 to 224 sites, with the screened hybrid HSE06, r²SCAN with 1/ε∞ of exact exchange (DD-r²SCAN), the middle-range hybrid HISS and plain r²SCAN. Each has its own band edges and its own curves, along the line between the two charges' minima. A small v is a vacancy. These missed their lab check: half of 16 in HSE06 were 0.12 to 2.3 eV where the measured activation energy is under 0.09, so a high one doesn't show that the real capture is slow."], "members": [{"member": "(+2/+1)", "note": "Its own record has further notes."}, {"member": "(+1/0)", "note": "Its own record has further notes. DD-r²SCAN's rests on an extended curve.", "HSE06": 0.01, "DD-r²SCAN": 0.01, "HISS": 0.0}]}]}